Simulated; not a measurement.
{"formula": "BaYbCdSbP", "space_group": "Cmc2_1", "property": "orbital make-up of the electronic states", "method": {"name": "r²SCAN+rVV10, with Löwdin's projections of the states", "program": "our DFT code", "known_error": "In our tests on 61 crystals, our DFT code and VASP agreed within 0.05 eV on a centre and 1 point on a share nine times in ten, but another choice of orbitals often changes a share by 10 to 60% of itself, and typically moves a centre by 0.1 eV, or by 0.3 for an early metal's d and 0.7 for a metal's p."}, "notes": ["Our DFT code projects the states on free atoms' orbitals, made orthogonal by Löwdin's method, and our own script averages over energy, so counts and shares are approximate.", "A shell's centre is the mean energy of the middle 80% of its filled states, over all its element's atoms, and its marks are the means around their 10% and 90% points. Its count includes its share of the bonds, so a formally empty shell has one too.", "In our tests against measurement (in arXiv:1505.05245 and arXiv:2007.11150), r²SCAN put the d states of Zn and Cd 1.6 to 3.2 eV too high.", "Densities of states are of both spins, and are converged to about 5%, except beside narrow peaks and in dips. Those at the Fermi level are averaged over about 0.1 eV, so beside a steep edge they take in its tail.", "The rest of the states lies in shells that aren't named, such as most elements' outer s, or in no orbital, as between the atoms. Most metals' empty p shells aren't projected on, so their neighbours' counts and shares take in part of that weight.", "The empty d shell of Ba is projected on for the shares, and not for the counts.", "The d shells of Ba and Yb are wide enough to take in part of the neighbours' states, so their weight in the filled states and at the Fermi level can be too high.", "These states are calculated without spin–orbit coupling, which would split Ba 5p, Sb 5p and Yb 4f.", "The remaining notes are on the crystal's structure and ground state.", "r²SCAN binds trivalent Yb too weakly, by about 0.6 eV for each Yb atom beyond its usual error, and divalent YbCl₂ by 0.4, in our tests against measurement."], "caution": "Some of these results are doubtful; see the notes after them.", "values": {"filled_shells": {"Ba 5p": {"electrons_per_atom": 6.0, "centre_eV": -14.35, "lower_mark_eV": -14.5, "upper_mark_eV": -13.9}, "Yb 5d": {"electrons_per_atom": 1.9, "centre_eV": null, "lower_mark_eV": null, "upper_mark_eV": -1.7}, "Yb 4f": {"electrons_per_atom": 13.8, "centre_eV": -0.2, "lower_mark_eV": -0.3, "upper_mark_eV": -0.1}, "Cd 4d": {"electrons_per_atom": 9.9, "centre_eV": -9.72, "lower_mark_eV": -10.4, "upper_mark_eV": -9.0}, "Sb 5s": {"electrons_per_atom": 1.7, "centre_eV": -9.59, "lower_mark_eV": -10.6, "upper_mark_eV": -6.9}, "Sb 5p": {"electrons_per_atom": 4.5, "centre_eV": -2.57, "lower_mark_eV": -4.8, "upper_mark_eV": -1.6}, "P 3p": {"electrons_per_atom": 4.3, "centre_eV": -2.94, "lower_mark_eV": -5.0, "upper_mark_eV": -1.9}}, "states_at_the_fermi_level_per_eV_per_atom": 0.18, "mean_states_per_eV_per_atom_in_ranges_from_the_fermi_level": {"−1.5 to 0 eV": 1.93, "−0.3 to 0 eV": 9.3, "0 to 0.3 eV": 0.084, "0 to 1.5 eV": 0.45}, "shares_at_the_fermi_level_percent": {"Yb 4f": 94, "Ba 5d": 2, "Yb 5d": 1, "P 3p": 1, "Sb 5p": 1, "the rest": 1}, "states_at_the_fermi_level_per_eV_per_atom_of_its_element": {"Ba 5d": 0.016, "Yb 5d": 0.012, "Yb 4f": 0.87, "Cd 4d": 0.001, "Sb 5s": 0.0, "Sb 5p": 0.01, "P 3p": 0.011}}, "structure": {"cell": {"a": 4.421, "b": 18.488, "c": 7.07}, "sites": [["Ba", "4a", 0, 0.1864, 0], ["Yb", "4a", 0, 0.0204, 0.2928], ["Cd", "4a", 0, 0.4099, 0.1348], ["Sb", "4a", 0, 0.1676, 0.5035], ["P", "4a", 0, 0.4509, 0.5061]], "relaxed_in": "r²SCAN+rVV10", "starting_structure": "a calculated one from the Open Quantum Materials Database"}, "ground_state": {"method": "r²SCAN+rVV10", "program": "our DFT code", "energy_above_hull_meV_per_atom": 44, "magnetic_order": "none"}, "notes_on_the_results": {"notes": ["Part of Yb 5d lies far down, among the s bands, which pull its lower mark down to −10.9 eV, and can pull its centre too, which comes out at −4.68 eV, so neither is given as a value.", "Energies are from the Fermi level, and states are counted down to −12 eV, or −17 for Ba 5p, Yb 5d, Cd 4d, Sb 5s, Sb 5p and P 3p. A shell may have gaps between its marks, so its centre is a mean and needn't be a level. Weight in a distant band can pull a mark far out, and the centre too.", "Averaged over about 0.1 eV, the curve that gives the ranges' means has 0.813 at its own Fermi level, so the figures at the Fermi level depend much on how the states are smeared and sampled.", "Within 1.5 eV of the Fermi level the density of states, per eV and atom and averaged over about 0.1 eV, is highest (13.83) at −0.20 eV. It stays above half of that from −0.28 to −0.08 eV. Unaveraged, it is under 0.002, as in a gap or a very light band, from about −0.82 to −0.32 eV.", "The remaining notes are on the crystal's structure and ground state.", "r²SCAN puts ytterbium's filled 4f states too high, which often closes a gap. In that functional the crystal's electrons nearly fill whole bands, so the real one may well be a semiconductor.", "Spin–orbit coupling takes the ground state's density of states at the Fermi level from 0.18 to 2.98 per eV per atom. So large a change may come from a sharp peak, and is then unreliable."]}, "run_times": {"this_property": ["Our DFT code, r²SCAN+rVV10 single point with density of states, 2 runs (10 atoms, 320 k-points, 2,250-point k-mesh for the density of states): 2.3 to 3.7 min each on 16 vCPUs (Intel Xeon).", "Of these, the runs added for the analysis of the shells (methods run: r²SCAN+rVV10) used 60 vCPU-minutes.", "Of these, the runs added for the analysis of the Fermi level (methods run: r²SCAN+rVV10) used 37 vCPU-minutes.", "A calculation may also rest on runs that weren't added for it."]}}